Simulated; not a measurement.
{"formula": "BP4S3Br3", "space_group": "P2_1/m", "property": "refractive index and optical absorption", "method": {"name": "r²SCAN+rVV10 by independent particles, moved to HSE06's gap, without excitons, local fields, phonons or spin–orbit coupling", "program": "dft", "known_error": "In our tests on three crystals of molecules or rare-gas atoms the refractive index was 6 to 9% too high, partly because their relaxed cells are denser than the measured ones."}, "notes": ["Local fields, which are strong in a molecule or a molecular ion, would lower the index most along its bonds, and can halve the birefringence.", "The onsets rest on HSE06's gap, which is too narrow in such crystals, and leave out excitons, which lower a real edge and so take back much of that error, or reverse it. In our two tests, that gap lay 0.3 and 0.4 eV above the measured edge of absorption.", "Coordinates of k are in the reciprocal axes of the conventional cell.", "The remaining notes are on the crystal's structure and ground state.", "In a crystal of molecules, the gap in r²SCAN+rVV10 was typically 35 to 45% narrower than by G₀W₀ in our tests."], "values": {"refractive_index_at_long_wavelengths": 2.22, "electronic_permittivity": 4.91, "refractive_index_at_589_nm": 2.31, "refractive_index_at_589_nm_by_polarisation": {"at 6° from a": 2.24, "along b": 2.26, "nearly perpendicular to the ab plane": 2.42}, "birefringence_at_long_wavelengths": 0.155, "birefringence_at_589_nm": 0.184, "abbe_number": 18, "onset_of_direct_absorption_at_1_per_μm_eV": 3.64, "onset_above_band_gap_eV": 0.13, "onset_of_direct_absorption_at_10_per_μm_eV": 4.18, "direct_absorption_at_589_nm_per_μm": 0, "efficiency_of_an_ideal_solar_cell_0.5_μm_thick_by_direct_absorption_percent": 0.8}, "structure": {"cell": {"a": 6.26, "b": 10.548, "c": 8.838, "beta": 108.37}, "sites": [["B", "2e", 0.1819, 0.25, 0.2813], ["P", "2e", 0.1271, 0.25, 0.8371], ["P", "2e", 0.2481, 0.25, 0.5169], ["P", "4f", 0.4521, 0.1424, 0.8671], ["S", "2e", 0.9634, 0.25, 0.5897], ["S", "4f", 0.4326, 0.0946, 0.6321], ["Br", "2e", 0.4818, 0.25, 0.2418], ["Br", "4f", 0.0095, 0.0914, 0.2015]], "relaxed_in": "r²SCAN+rVV10", "starting_structure": "a calculated one from the Materials Project"}, "ground_state": {"method": "r²SCAN+rVV10", "program": "dft", "energy_above_hull_meV_per_atom": 9, "magnetic_order": "none"}, "notes_on_the_results": {"notes": ["Every transition is moved up by 0.72 eV, which makes the least direct gap 3.53 eV, as in HSE06. The band gap in HSE06 is 3.51 eV, and without phonons nothing is absorbed between the two.", "The transition across r²SCAN+rVV10's least direct gap, at a point near k = (0.08, 0, −0.53), is weak: its Kane energy 2|p|²/m is 0.05 eV, as a mean over polarisations. The first transition at that point whose mean Kane energy is 1 eV or more lies 1.21 eV higher.", "Some polarisation reaches 1 per μm at 3.59 eV, and at 3.73 eV all of them do, a spread of 0.14 eV. The first polarisation lies at 7° from c and the last nearly perpendicular to the bc plane, 89° apart.", "Up to 11 eV, the mean ε₂, smoothed by 0.1 eV, has peaks of 7.4 at 5.3 eV, 7.3 at 7.7 eV and 8.0 at 8.6 eV."]}, "run_times": {"this_property": ["HSE06 single point with band energies (22 atoms, 24 k-points, bands at 7 k-points): 20 s on 32 vCPUs (AMD EPYC).", "r²SCAN+rVV10 single point with independent-particle optics (22 atoms, 36 k-points, 18-point k-mesh for the optics, 163 bands, k·p interpolation between the k-points): 24 s on 16 vCPUs (AMD EPYC).", "r²SCAN+rVV10 single point with independent-particle optics (22 atoms, 36 k-points, 1 k-point for the optics, 45 empty bands): 17 s on 16 vCPUs (AMD EPYC).", "Together these used 22 vCPU-minutes."]}}